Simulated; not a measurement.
{"formula": "Tm2O2S", "space_group": "P-3m1", "property": "electronic permittivity and Born charges", "method": {"name": "HSE06 perturbation theory, with the ions held, on the structure from r²SCAN", "program": "our DFT code", "known_error": "In our tests of HSE06 on 19 crystals without moments, the electronic permittivity was typically 2% from the measured one, and at worst 35% too low, but no tested crystal had 4f in the core."}, "notes": ["The indices and the reflectance, at normal incidence, hold well below the gap and above the vibrations, and the polarisability is by Clausius and Mossotti's relation. A single permittivity is a mean over directions, and the single index and the reflectance follow from the mean electronic permittivity. The principal indices are listed lowest first, and the birefringence is their spread.", "Tensors have x along a and y in the plane of a and b, and a Born tensor is that of the atom at its site's listed position, with a row for each direction of the field.", "The structure's stability wasn't tested in HSE06.", "The remaining notes are on the crystal's structure and ground state.", "Tm is calculated as trivalent, with its 4f electrons held in the core, so their moment and levels are left out. Its PAW file is pslibrary's, regenerated with an added f projector that was set by agreement with VASP.", "Tm's empty 4f level may really lie below the conduction band, and narrow the gap.", "The gap in r²SCAN is usually too narrow, unless a real 4f level lies inside it."], "caution": "The crystal's structure or ground state is in some doubt; see the notes after the results.", "structure": {"cell": {"a": 3.714, "c": 6.49}, "sites": [["Tm", "2d", "1/3", "2/3", 0.284], ["O", "2d", "1/3", "2/3", 0.6289], ["S", "1a", 0, 0, 0]], "relaxed_in": "r²SCAN", "starting_structure": "a measured one from the Crystallography Open Database"}, "values": {"electronic_permittivity": 4.55, "refractive_index": 2.13, "principal_refractive_indices": [2.124, 2.138, 2.138], "birefringence": 0.014, "reflectance_below_the_gap": 0.131, "electronic_polarisability_Å3_per_formula_unit": 10.0, "electronic_permittivity_tensor": [[4.57, 0, 0], [0, 4.57, 0], [0, 0, 4.51]], "born_charges_e": [{"site": "Tm", "mean": 3.71, "tensor": [[3.65, 0, 0], [0, 3.65, 0], [0, 0, 3.83]]}, {"site": "O", "mean": -2.62, "tensor": [[-2.57, 0, 0], [0, -2.57, 0], [0, 0, -2.71]]}, {"site": "S", "mean": -2.18, "tensor": [[-2.16, 0, 0], [0, -2.16, 0], [0, 0, -2.24]]}]}, "ground_state": {"method": "r²SCAN", "program": "our DFT code", "energy_above_hull_meV_per_atom": 0, "magnetic_order_without_4f_moments": "none"}, "notes_on_the_results": {"notes": ["The field's first k-mesh was too coarse, so HSE06's response is from a finer one.", "The remaining notes are on the crystal's structure and ground state.", "Learned potentials relaxed some other structures of this formula and put them higher, and DFT didn't calculate them, so one may still be lower."]}, "run_times": {"this_property": ["Our DFT code, HSE06 single point (5 atoms, 36 k-points): 8 s on 16 vCPUs (AMD EPYC).", "Our DFT code, HSE06 DFPT permittivity and Born charges with their ground state, 2 runs (5 atoms): 46 s (36 k-points) and 4.3 min (196 k-points, 256-point k-mesh for the field's response in a reduced basis, 864-point k-mesh for the sum of the electric susceptibility, 32-point k-mesh for the exact exchange in that response) on 16 vCPUs (AMD EPYC).", "Together these used 83 vCPU-minutes."]}}